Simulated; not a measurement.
{"formula": "YOF", "space_group": "Fddd", "property": "refractive index and optical absorption", "method": {"name": "r²SCAN by independent particles, moved to HSE06's gap, without excitons, local fields, phonons or spin–orbit coupling", "program": "dft", "known_error": "In our tests on 54 crystals with direct gaps over 1.2 eV, it missed the refractive index measured below the gap by 3% on average, while Abbe numbers were about a quarter too high, and absorption near the edge was often only half the measured."}, "notes": ["The onsets share the error of HSE06's gap. In our tests on 19 crystals other than halides to which it gave over 6 eV, HSE06 missed the measured gap, mostly an edge of absorption, by 0.65 eV on average, and was usually too narrow.", "The remaining notes are on the crystal's structure and ground state.", "The gap in r²SCAN is typically 20 to 30% too narrow, by our tests."], "structure": {"origin_choice": 2, "cell": {"a": 7.367, "b": 8.742, "c": 10.716}, "sites": [["Y", "16f", 0.125, 0.4248, 0.125], ["O", "16g", 0.125, 0.125, 0.4919], ["F", "16c", 0, 0, 0]], "relaxed_in": "r²SCAN", "starting_structure": "a calculated one from the Open Quantum Materials Database"}, "values": {"refractive_index_at_long_wavelengths": 1.72, "electronic_permittivity": 2.94, "refractive_index_at_589_nm": 1.73, "refractive_index_at_589_nm_by_polarisation": {"along a": 1.71, "along b": 1.74, "along c": 1.75}, "birefringence_at_long_wavelengths": 0.033, "birefringence_at_589_nm": 0.035, "abbe_number": 59, "onset_of_direct_absorption_at_1_per_μm_eV": 6.86, "onset_above_band_gap_eV": 0.2, "onset_of_direct_absorption_at_10_per_μm_eV": 7.65, "direct_absorption_at_589_nm_per_μm": 0, "efficiency_of_an_ideal_solar_cell_0.5_μm_thick_by_direct_absorption_percent": 0.0}, "measured": ["Measured on YOF (orthorhombic): refractive index 1.76 (at 589 nm)."], "ground_state": {"method": "r²SCAN", "program": "dft", "energy_above_hull_meV_per_atom": 64, "magnetic_order": "none"}, "notes_on_the_results": {"notes": ["Every transition is moved up by 1.08 eV, which makes the least direct gap 6.77 eV, as in HSE06. The band gap in HSE06 is 6.65 eV, and without phonons nothing is absorbed between the two.", "The transition across r²SCAN's least direct gap, at Γ, is allowed: its Kane energy 2|p|²/m is 1.65 eV, as a mean over polarisations (0.00 along a, 0.00 along b and 5.0 along c).", "Some polarisation reaches 1 per μm at 6.78 eV, and at 7.41 eV all of them do, a spread of 0.63 eV. By axis, it is first reached at 7.41 eV along a, 7.40 eV along b and 6.78 eV along c.", "Up to 14 eV, the mean ε₂, smoothed, has a peak of 5.8 at 11.5 eV.", "The remaining notes are on the crystal's structure and ground state.", "The crystal lies 64 meV per atom above another structure of this formula, a measured one (COD 2106385) in space group R-3m."]}, "run_times": {"this_property": ["HSE06 single point with band energies (12 atoms, 32 k-points, bands at 3 k-points): 12 s on 16 vCPUs (AMD EPYC).", "r²SCAN single point with independent-particle optics, 2 runs (12 atoms, 96 k-points): 10 s (1 k-point for the optics, 46 empty bands) and 77 s (60 empty bands) on 4 vCPUs (AMD EPYC).", "Together these used 9.0 vCPU-minutes."]}}